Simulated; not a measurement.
{"formula": "NiPd6Cu", "space_group": "P4/mmm", "property": "magnetic ground state among collinear orders", "method": {"name": "r²SCAN", "program": "dft", "known_error": "On metals of V to Ni other than oxides and halides in our tests, it told rightly whether a magnet has a net moment or is an antiferromagnet in 82 of 96, made strong magnets' net moments 14% too large on average, and gave moments to 13 of 22 that have no magnetic order. Its competing phases and elements may have used any of our builds. Put on one zero, their energies agreed within 0.13 meV per atom in nine of ten, but about one magnetic run in fifty ended in another state."}, "notes": ["The moments are spins alone, and a site's is that within a sphere whose radius is about 0.4 of its atom's shortest bond.", "A label such as Pd1 counts that element's sites, in the structure's order.", "Moments that are too large can reverse the polarisation's sign, as they do in iron.", "In our tests r²SCAN made most magnetic metals' net moments too large, a few by over half. A weak moment can be several times too large, and even a large one may not be real."], "caution": "Some of these results are doubtful; see the notes after them.", "structure": {"cell": {"a": 3.841, "c": 7.664}, "sites": [["Ni", "1a", 0, 0, 0], ["Pd", "1c", 0.5, 0.5, 0], ["Pd", "1d", 0.5, 0.5, 0.5], ["Pd", "4i", 0, 0.5, 0.2485], ["Cu", "1b", 0, 0, 0.5]], "relaxed_in": "r²SCAN", "starting_structure": "a calculated one from the Alexandria database"}, "values": {"magnetic_order": "ferromagnetic", "kind_of_order_is_decided_in_this_method": true, "net_moment_μB_per_formula_unit": 2.53, "magnetisation_T": 0.26, "site_moments_μB": {"Ni": 1.19, "Pd1": 0.26, "Pd2": 0.22, "Pd3": 0.25}, "spin_polarisation_at_fermi_level_percent": -37, "list_of_orders": [{"order": "parallel spins", "energy_meV_per_magnetic_atom": 0}, {"order": "spins opposed in none of the Ni–Ni pairs at 3.83 Å, none at 3.85 Å and all at 7.67 Å", "energy_meV_per_magnetic_atom": 11.8}, {"order": "spins opposed in half of the Ni–Ni pairs at 3.83 Å, none at 3.85 Å and none at 7.67 Å", "energy_meV_per_magnetic_atom": 41}, {"order": "spins opposed in all of the Ni–Ni pairs at 3.83 Å, none at 3.85 Å and all at 7.67 Å", "energy_meV_per_magnetic_atom": 55}]}, "ground_state": {"method": "r²SCAN", "program": "dft", "energy_above_hull_meV_per_atom": 21}, "notes_on_the_results": {"notes": ["By their coarse meshes of k-points, the list's energies can be several meV off.", "The polarisation is averaged over about 0.1 eV, and is negative since it favours the minority spin.", "This is the lowest state found from ten collinear starts. The list's distances and energies, per Ni, are from rougher runs with fewer k-points, on the structure relaxed from parallel spins. With the two compared states relaxed and with the full k-points, the best other state lies 15.9 meV per Ni higher. The list leaves out further states, from +63 up.", "In its magnetic order, a distortion strains the crystal by up to 0.2% and shifts atoms by up to 0.02 Å, which is averaged out in the structure that is given.", "The search for the ground state has two passes, and its times and messages cover both. That descent is used where it ends clearly lower. The competing phases had no such descent, so a magnetic one may have a lower state too, which would raise the crystal against it. Other runs, those with parallel spins too, may have ended in higher fillings of the orbitals with no warning, so the differences between the magnetic orders can be off either way.", "The filling of the orbitals can lower the symmetry, and so split sites and k-points that would be equivalent. The space group, polarity and names of k-points here are those of the structure with any slight distortion averaged out. To within 0.01 Å, the relaxed atoms themselves have the space group P2/m."]}}